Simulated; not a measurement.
{"formula": "Ba2CuO2F2", "space_group": "I4/mmm", "property": "magnetic ground state among collinear orders", "method": {"name": "r²SCAN", "program": "dft", "known_error": "On oxides and halides that come out as metals without a U in our tests, it told rightly whether a magnet has a net moment or is an antiferromagnet in 25 of 44, and gave moments to 32 of 38 that have no magnetic order. Its competing phases and elements may have used any of our builds. Put on one zero, their energies agreed within 0.13 meV per atom in nine of ten, but about one magnetic run in fifty ended in another state."}, "notes": ["The moments are spins alone, and a site's is that within a sphere whose radius is about 0.4 of its atom's shortest bond.", "Without a U, r²SCAN can turn an insulating oxide or halide with moments into a metal.", "r²SCAN can give a metal moments that are too large, or that the real one lacks, and can choose the wrong order."], "caution": "Some of these results are doubtful; see the notes after them.", "structure": {"cell": {"a": 4.073, "c": 14.178}, "sites": [["Ba", "4e", 0, 0, 0.3668], ["Cu", "2a", 0, 0, 0], ["O", "4c", 0, 0.5, 0], ["F", "4d", 0, 0.5, 0.25]], "relaxed_in": "r²SCAN", "starting_structure": "a calculated one from the Alexandria database"}, "values": {"magnetic_order": "antiferromagnetic", "kind_of_order_is_decided_in_this_method": true, "net_moment_μB_per_formula_unit": 0.0, "site_moments_μB": {"Cu": [0.45, -0.45]}, "list_of_orders": [{"order": "parallel spins (0.2 μB on Cu)", "energy_meV_per_magnetic_atom": -25}, {"order": "the ground state's order (spins opposed in all of the Cu–Cu pairs at 4.07 Å)", "energy_meV_per_magnetic_atom": -20}, {"order": "no moments", "energy_meV_per_magnetic_atom": 0}]}, "ground_state": {"method": "r²SCAN", "program": "dft", "energy_above_hull_meV_per_atom": 79}, "notes_on_the_results": {"notes": ["By their coarse meshes of k-points, the list's energies can be several meV off.", "Spins are opposed in all of the Cu–Cu pairs at 4.07 Å and in none at 5.76 Å. The spins form alternating (110) layers, 2.9 Å apart. The pairs that O bridges at over 140° are Cu–O–Cu at 4.07 Å (180°), all opposed.", "This is the lowest state found from six collinear starts. The list's distances and energies, per Cu, are from rougher runs with fewer k-points, on the structure relaxed from parallel spins. With the full k-points, and relaxed only where that promised a gain, this state lies 25 meV per Cu below the state without moments. Relaxing this order promised next to no gain, so its structure is the one to which the parallel start relaxed."]}}